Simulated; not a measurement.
{"formula": "Tl3RhO6", "space_group": "R-3", "property": "optical response and colour of a metal", "method": {"name": "r²SCAN", "program": "dft", "known_error": "In our tests on 21 metals, its reflectance near 633 nm missed the measured one by 4 percentage points in the median, but by 19 to 28 in copper, TiN and AuAl₂, and in an earlier test by 38 in VN."}, "notes": ["The spectrum is that of independent particles, without local fields or spin–orbit coupling. The free electrons' damping isn't calculated, but taken as 0.1 eV. The transitions between bands are smeared by 0.1 eV, and their lifetimes, which would smooth peaks and dips, are left out.", "A reflectance is a flat surface's at normal incidence, and the colour is that of its mirror reflection in daylight. They and ε are means over polarisations. The film is free-standing and has that mean ε, and the sunlight is AM1.5G. The sphere is far smaller than the wavelength, and a value for a range is a mean over photon energy.", "Correlation, which makes the electrons of a narrow d band heavier, is left out, so the real plasma energies are probably lower."], "caution": "Some of these results are doubtful; see the notes after them.", "structure": {"cell": {"a": 9.273, "c": 11.202}, "sites": [["Tl", "18f", 0.041, 0.263, 0.2111], ["Rh", "3a", 0, 0, 0], ["Rh", "3b", 0, 0, 0.5], ["O", "18f", 0.0307, 0.2017, 0.4094], ["O", "18f", 0.0339, 0.1822, 0.8874]], "relaxed_in": "r²SCAN", "starting_structure": "a calculated one from the Alexandria database"}, "values": {"unscreened_plasma_energy_of_free_electrons_eV": null, "polarisation_of_plasmon_and_onset": "none, as they are those of the mean ε", "lowest_plasmon_eV": null, "interband_onset_eV": null, "reflectance_percent": {"450 nm": 27, "550 nm": 32, "633 nm": 32, "650 nm": 32}, "permittivity_at_633_nm": {"ε1": 10, "ε2": 6.4}, "interband_ε2": {"0.5 eV": 7.8, "0.75 eV": 4.5, "1 eV": 3.4, "1.25 eV": 3.3, "1.5 eV": 3.8, "2 eV": 6.9, "3 eV": 5.4, "5 eV": 4.5}, "colour_CIELAB": {"L*": 63, "a*": -1, "b*": 6, "C*": 6}, "sunlight_absorbed_by_an_opaque_piece_percent": 71, "daylight_through_a_10_nm_film_percent": 47, "width_of_hyperbolic_range_eV": 0.0, "absorption_of_a_small_sphere_in_water_um2_per_um3": {"400 to 700 nm": 12, "700 to 1350 nm": 3.0}, "mean_interband_ε2_from_800_to_2500_nm": 4.2}, "ground_state": {"method": "r²SCAN", "program": "dft", "energy_above_hull_meV_per_atom": 0, "magnetic_order": "none"}, "notes_on_the_results": {"notes": ["In this method it is a semimetal, whose few free carriers depend on how the Fermi level is smeared. Their plasma energy comes out about 0.5 eV, which is too rough to count as a value, and the plasmon gets none either.", "Up to 8 eV, the mean ε₂ of the transitions between bands has local peaks of 7.8 at 0.5 eV, 8.0 at 2.2 eV and 6.5 at 4.2 eV. It is already over 1 at 0.3 eV, the lowest energy that is looked at, so no onset is given.", "The absorption of a small sphere of it in water has no strong, clear peak between 0.5 and 5 eV, but rises to 49 μm² per μm³ by 5 eV. The sphere's plasmon needs ε₁ near −3.5 and a small ε₂.", "The remaining notes are on the crystal's structure and ground state.", "The ground state's bands, in r²SCAN, touch or overlap only slightly, and that functional can close a real gap."]}, "run_times": {"this_property": ["r²SCAN single point with independent-particle optics (20 atoms, 250 k-points, 189 bands, k·p interpolation between the k-points): 30 s on 16 vCPUs (AMD EPYC)."]}}